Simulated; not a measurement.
{"formula": "ZrGeTe4", "space_group": "Cmc2_1", "property": "the band gap in LAK, TASK, mTASK or HLE17, semilocal stand-ins for a hybrid", "method": {"name": "a meta-GGA made for gaps, starting from the crystal as relaxed in r²SCAN+rVV10", "program": "VASP 6.6.1", "settings": {"functional": "TASK"}, "run_in": "TASK", "in_general": "Each meta-GGA is self-consistent on the ground state's structure and magnetic order, without spin–orbit coupling. Against measured gaps, our mean signed errors for s–p semiconductors and for insulators over 4.5 eV were: TASK +0.1 and −0.5 eV, mTASK +0.4 and +0.5, LAK −0.2 and −2.4, HLE17 −0.3 and −1.7, and r²SCAN −0.6 and −2.5. All were low for oxides with empty d shells, and TASK averaged −0.7 in oxides and fluorides. VASP gives the levels, and our own scripts find the band edges. Any check in GPAW calls Libxc through a wrapper of our own for LAK and HLE17, and makes some of its PAW files afresh."}, "structure": {"cell": {"a": 4.007, "b": 16.194, "c": 11.078}, "sites": [["Zr", "4a", 0, 0.1529, 0], ["Ge", "4a", 0, 0.2716, 0.1911], ["Te", "4a", 0, 0.1208, 0.7264], ["Te", "4a", 0, 0.2217, 0.4233], ["Te", "4a", 0, 0.3994, 0.6859], ["Te", "4a", 0, 0.4815, 0.4698]], "relaxed_in": "r²SCAN+rVV10", "starting_structure": "a measured one from the Crystallography Open Database"}, "values": {"band_gap_in_TASK_in_eV": 0.8, "excess_of_the_least_direct_gap_over_the_band_gap_in_TASK_in_eV": 0.08}, "notes_on_the_results": {"notes": ["Band gap in TASK, by VASP, on the structure that r²SCAN+rVV10 gave: 0.80 eV, indirect, from the zone-boundary point k = (0, 1, 0) to the zone-boundary point k = (0, 0, 0.5). The least direct gap is 0.88 eV, at the zone-boundary point k = (0, 1, 0). Here k is in the reciprocal axes of the conventional cell.", "Band gap in r²SCAN+rVV10 itself, by our DFT code in the ground state: 0.46 eV, indirect, from the zone-boundary point k = (0, 1, 0) to the zone-boundary point k = (0, 0, 0.5)."]}, "run_times": {"this_calculation": ["VASP, TASK ground state and band-edge search (12 atoms, 81 k-points): 6.7 min on 16 vCPUs (AMD EPYC)."]}}